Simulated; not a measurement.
{"formula": "Cs3Pb2F9", "space_group": "P-3m1", "property": "band gap", "method": {"name": "HSE06, without phonons or spin–orbit coupling, but for the values that name the coupling", "program": "dft", "known_error": "In our tests HSE06 closed several narrow gaps, of up to 0.3 eV, and an optical one of 0.75 eV. A zero can also be false where the real crystal has a lower symmetry."}, "notes": ["The calculation keeps the crystal's symmetry, so it could miss a gap that needs orbitals or charges to order, or atoms to pair."], "caution": "The crystal's structure or ground state is in some doubt; see the notes after the results.", "structure": {"cell": {"a": 6.61, "c": 8.276}, "sites": [["Cs", "1a", 0, 0, 0], ["Cs", "2d", "1/3", "2/3", 0.3686], ["Pb", "2d", "1/3", "2/3", 0.8429], ["F", "3e", 0.5, 0, 0], ["F", "6i", 0.1808, 0.8192, 0.6933]], "relaxed_in": "r²SCAN", "starting_structure": "a calculated one from the Alexandria database"}, "values": {"band_gap_eV": 0.0, "band_gap_with_spin_orbit_eV": 0.0}, "ground_state": {"method": "r²SCAN", "program": "dft", "energy_above_hull_meV_per_atom": 97, "band_gap_eV": 0.0, "band_gap_with_spin_orbit_eV": 0.0, "magnetic_order": "none"}, "notes_on_the_results": {"notes": ["The bands touch, cross or nearly do, so any gap is under 0.05 eV.", "The band edges aren't followed once the gap has closed, so how far the bands overlap or have crossed is unknown.", "When HSE06 is made self-consistent with spin–orbit coupling, any gap is still under 0.05 eV.", "The remaining notes are on the crystal's structure and ground state.", "The ground state's bands, in r²SCAN, touch or overlap only slightly, and that functional can close a real gap."]}, "run_times": {"this_property": ["HSE06 single point with band energies (14 atoms, 4×4×4 k-mesh, bands at 4 k-points): 46 s on 16 vCPUs (Intel Xeon).", "HSE06+SOC single point with band energies (14 atoms, 4×4×4 k-mesh, bands at 2 k-points): 3.2 min on 32 vCPUs (Intel Xeon).", "Together these used 1.9 vCPU-hours."]}}